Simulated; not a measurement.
{"formula": "Li3Np2ZrS6", "space_group": "C2/m", "property": "magnetic ground state among collinear orders", "method": {"name": "r²SCAN", "program": "dft", "known_error": "On compounds of Ce, Yb and the actinides in our tests, it told rightly whether a magnet has a net moment or is an antiferromagnet in 29 of 41, and gave moments to 30 of 43 that have no magnetic order."}, "notes": ["The moments are spins alone, and a site's is that within a sphere whose radius is about 0.4 of its atom's shortest bond.", "The values with spin–orbit coupling rest on a further run, with no atom moved and the spins started along c. All the others leave it out. A small change in an actinide's spin doesn't show that the coupling matters little.", "A partly filled 5f shell has several states in r²SCAN, and a calculation can end in one that is up to 0.1 eV per atom above the lowest, with another gap and another ranking of the magnetic orders. In our tests, r²SCAN's volumes for metals with moments on uranium, plutonium or americium ran from 6% too small to 15% too large.", "The moments on neptunium are the spins alone, without the orbital moment, which opposes the spin and is usually as large or larger. The real moments on neptunium, and their order, may be quite different, and in many such metals they vanish.", "DFT can miss strong correlation in the 5f bands of neptunium, so the real states at the Fermi level may be quite different.", "r²SCAN can give a metal moments that are too large, or that the real one lacks, and can choose the wrong order."], "caution": "Some of these results are doubtful; see the notes after them.", "structure": {"cell": {"a": 6.756, "b": 11.638, "c": 6.581, "beta": 109.36}, "sites": [["Li", "2a", 0, 0, 0], ["Li", "4g", 0, 0.3457, 0], ["Np", "4h", 0, 0.1711, 0.5], ["Zr", "2d", 0, 0.5, 0.5], ["S", "4i", 0.2665, 0, 0.747], ["S", "8j", 0.2434, 0.3436, 0.7556]], "relaxed_in": "r²SCAN", "starting_structure": "a calculated one from the Alexandria database"}, "values": {"magnetic_order": "antiferromagnetic", "kind_of_order_is_decided_in_this_method": true, "net_moment_μB_per_formula_unit": 0.0, "site_moments_μB": {"Np": [3.63, -3.63], "Zr": [0.33, -0.33]}, "with_spin_orbit": {"sizes_of_spin_moments_μB": {"Np": 3.47, "Zr": 0.35}}, "without_it_on_the_same_k_points": {"sizes_of_spin_moments_μB": {"Np": 3.63, "Zr": 0.34}}, "list_of_orders": [{"order": "the ground state's order (spins opposed in none of the Np–Np pairs at 3.84 Å, none at 3.98 Å and all of the Zr–Zr pairs at 6.58 Å)", "energy_meV_per_magnetic_atom": -5.8}, {"order": "parallel spins", "energy_meV_per_magnetic_atom": 0}, {"order": "spins opposed in half of the Np–Np pairs at 3.84 Å, all at 3.98 Å and none of the Zr–Zr pairs at 6.58 Å (0.2 μB on Zr)", "energy_meV_per_magnetic_atom": 8.1}]}, "ground_state": {"method": "r²SCAN", "program": "dft", "energy_above_hull_meV_per_atom": 49}, "notes_on_the_results": {"notes": ["By their coarse meshes of k-points, the list's energies can be several meV off.", "Spins are parallel out to 3.98 Å, and opposed in all of the Zr–Zr pairs at 6.58 Å and in all of the Np–Np pairs at 6.58 Å. The spins form alternating (001) layers, 6.2 Å apart.", "This is the lowest state found from 14 collinear starts. The list's distances and energies, per Np or Zr atom, are from rougher runs with fewer k-points, on the structure relaxed from parallel spins. With the full k-points, and relaxed only where that promised a gain, this state lies 5.2 meV per Np or Zr atom below parallel spins. Relaxing this order promised next to no gain, so its structure is the one to which the parallel start relaxed. The list leaves out further states, from +10.5 up."]}}